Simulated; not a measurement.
{"formula": "C25H20N2O8", "space_group": "P1", "property": "orbital make-up of the electronic states", "method": {"name": "r²SCAN+rVV10, with Löwdin's projections of the states", "program": "our DFT code", "known_error": "In our tests on 61 crystals, our DFT code and VASP agreed within 0.05 eV on a centre and 1 point on a share nine times in ten, but another choice of orbitals often changes a share by 10 to 60% of itself, and typically moves a centre by 0.1 eV, or by 0.3 for an early metal's d and 0.7 for a metal's p."}, "notes": ["Our DFT code projects the states on free atoms' orbitals, made orthogonal by Löwdin's method, and our own script averages over energy, so counts and shares are approximate.", "A shell's centre is the mean energy of the middle 80% of its filled states, over all its element's atoms, and its marks are the means around their 10% and 90% points. Its count includes its share of the bonds, so a formally empty shell has one too.", "What a shell has below the lowest energy that is counted, as in the 2s bands of N, O and F, is left out, so its count can be short.", "Energies are from the valence-band top, and states are counted down to −12 eV. A shell may have gaps between its marks, so its centre is a mean and needn't be a level. Weight in a distant band can pull a mark far out, and the centre too.", "The shares of the highest filled and the lowest empty state are means over any states that are degenerate with them. Those within 0.3 eV can differ, since a flatter band nearby can outweigh that state.", "The rest of the states lies in shells that aren't named, such as most elements' outer s, or in no orbital, as between the atoms."], "caution": "The crystal's structure or ground state is in some doubt; see the notes after the results.", "structure": {"cell": {"a": 6.321, "b": 7.002, "c": 12.116, "alpha": 98.79, "beta": 99.58, "gamma": 91.02}, "sites": [["C", "1a", 0, 0, 0], ["C", "1a", 0.0231, 0.4841, 0.5055], ["C", "1a", 0.0288, 0.5337, 0.3128], ["C", "1a", 0.0189, 0.2007, 0.0202], ["C", "1a", 0.1221, 0.5618, 0.4269], ["C", "1a", 0.3518, 0.0601, 0.4687], ["C", "1a", 0.3751, 0.0717, 0.6685], ["C", "1a", 0.411, 0.958, 0.7638], ["C", "1a", 0.4122, 0.7565, 0.7464], ["C", "1a", 0.4396, 0.6575, 0.8381], ["C", "1a", 0.4451, 0.0614, 0.8738], ["C", "1a", 0.4704, 0.7637, 0.9464], ["C", "1a", 0.477, 0.9649, 0.9661], ["C", "1a", 0.5425, 0.2105, 0.3333], ["C", "1a", 0.5698, 0.1125, 0.4414], ["C", "1a", 0.7021, 0.9328, 0.4238], ["C", "1a", 0.6956, 0.2738, 0.5312], ["C", "1a", 0.742, 0.3404, 0.3521], ["C", "1a", 0.8345, 0.3728, 0.4665], ["C", "1a", 0.8369, 0.4241, 0.2747], ["C", "1a", 0.8614, 0.3059, 0.7241], ["C", "1a", 0.9173, 0.9924, 0.8005], ["C", "1a", 0.9255, 0.1946, 0.8185], ["C", "1a", 0.9527, 0.8935, 0.8918], ["C", "1a", 0.9792, 0.2976, 0.928], ["H", "1a", 0.0611, 0.2772, 0.1059], ["H", "1a", 0.093, 0.5057, 0.5945], ["H", "1a", 0.1051, 0.5987, 0.253], ["H", "1a", 0.2727, 0.6454, 0.4548], ["H", "1a", 0.2632, 0.9544, 0.4004], ["H", "1a", 0.2566, 0.1868, 0.4834], ["H", "1a", 0.3918, 0.6767, 0.6613], ["H", "1a", 0.3979, 0.2954, 0.3272], ["H", "1a", 0.4364, 0.5014, 0.8248], ["H", "1a", 0.446, 0.2175, 0.8866], ["H", "1a", 0.5037, 0.043, 0.0518], ["H", "1a", 0.5253, 0.103, 0.2566], ["H", "1a", 0.5854, 0.3751, 0.5669], ["H", "1a", 0.6155, 0.8267, 0.3549], ["H", "1a", 0.7352, 0.8652, 0.4998], ["H", "1a", 0.763, 0.405, 0.186], ["H", "1a", 0.8554, 0.9696, 0.4002], ["H", "1a", 0.878, 0.912, 0.7155], ["H", "1a", 0.9408, 0.7374, 0.8782], ["H", "1a", 0.9863, 0.4539, 0.9407], ["O", "1a", 0.0022, 0.7184, 0.0771], ["O", "1a", 0.0832, 0.9884, 0.192], ["O", "1a", 0.3493, 0.2449, 0.6828], ["O", "1a", 0.3757, 0.9634, 0.5682], ["O", "1a", 0.4889, 0.4832, 0.0262], ["O", "1a", 0.5131, 0.7572, 0.1388], ["O", "1a", 0.8096, 0.1894, 0.6244], ["O", "1a", 0.8481, 0.4803, 0.7368], ["N", "1a", 0.0313, 0.8955, 0.097], ["N", "1a", 0.4933, 0.6606, 0.0442]], "relaxed_in": "r²SCAN+rVV10", "starting_structure": "a measured one from the Crystallography Open Database"}, "values": {"filled_shells": {"C 2p": {"electrons_per_atom": 2.7, "centre_eV": -4.75, "lower_mark_eV": -9.3, "upper_mark_eV": -1.2}, "H 1s": {"electrons_per_atom": 0.7, "centre_eV": -5.43, "lower_mark_eV": -9.8, "upper_mark_eV": -2.6}, "O 2p": {"electrons_per_atom": 4.4, "centre_eV": -3.93, "lower_mark_eV": -8.4, "upper_mark_eV": -1.5}, "N 2p": {"electrons_per_atom": 1.8, "centre_eV": -8.23, "lower_mark_eV": -8.9, "upper_mark_eV": -6.9}}, "shares_within_0.3_eV_of_the_valence_band_top_percent": {"C 2p": 90, "H 1s": 7, "O 2p": 2, "the rest": 1}, "shares_within_0.3_eV_of_the_conduction_band_bottom_percent": {"O 2p": 42, "C 2p": 35, "N 2p": 21, "the rest": 3}, "shares_of_the_highest_filled_state_percent": {"C 2p": 91, "H 1s": 7, "O 2p": 2, "the rest": 1}, "shares_of_the_lowest_empty_state_percent": {"O 2p": 41, "C 2p": 34, "N 2p": 21, "the rest": 3}}, "ground_state": {"method": "r²SCAN+rVV10", "program": "our DFT code", "energy_above_hull_meV_per_atom": 331, "magnetic_order": "none"}, "notes_on_the_results": {"notes": ["The remaining notes are on the crystal's structure and ground state.", "Its volume ends 8% smaller than in the measured structure from which it began. The calculation leaves out thermal and zero-point expansion.", "In our tests on crystals of molecules, so narrow a gap in r²SCAN+rVV10 was typically 25 to 40% narrower than HSE06's, which may itself be too narrow."]}, "run_times": {"this_property": ["Our DFT code, r²SCAN+rVV10 single point with density of states (55 atoms, 48 k-points, 360-point k-mesh for the density of states): 5.4 min on 16 vCPUs (Intel Xeon)."]}}